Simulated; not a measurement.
{"formula": "Cu2Mg3(PO4)3", "space_group": "C2/c", "property": "dielectric response", "method": {"name": "r²SCAN finite displacements for the vibrations and the Born charges, by forces and Berry phases, and HSE06 perturbation theory for the electronic permittivity, at 0 K, in its magnetic order", "program": "dft", "known_error": "In our tests of this method on magnetic insulators in which HSE06 gave a value, most of them with a U, the electronic permittivity was typically 5% from the measured one (12 crystals, whose mean errors reached 10%), and the static one typically 7% (15, many measured at room temperature, whose mean errors reached 21%)."}, "notes": ["Perturbation theory here doesn't take r²SCAN with spin, so the electronic permittivity is HSE06's, on the same structure.", "The indices and the reflectance, at normal incidence, hold well below the gap and above the vibrations, and the polarisability is by Clausius and Mossotti's relation. A single permittivity is a mean over directions, and the single index and the reflectance follow from the mean electronic permittivity. The principal indices are listed lowest first, and the birefringence is their spread.", "Tensors have x along a and y in the plane of a and b, and a Born tensor is that of the atom at its site's listed position, with a row for each direction of the field. An element's sites are numbered in the structure's order.", "The listed frequencies are harmonic, at Γ and transverse, with each degenerate set given once. Stability away from Γ wasn't calculated.", "The remaining notes are on the crystal's structure and ground state.", "r²SCAN can choose the wrong magnetic order, or give one to a crystal that really has none."], "caution": "Some of these results are doubtful; see the notes after them.", "structure": {"cell": {"a": 11.683, "b": 12.617, "c": 6.456, "beta": 114.07}, "sites": [["Cu", "4a", 0, 0, 0], ["Cu", "4e", 0, 0.4977, 0.25], ["Mg", "4e", 0, 0.7412, 0.25], ["Mg", "8f", 0.2129, 0.1578, 0.6204], ["P", "4e", 0, 0.2934, 0.25], ["P", "8f", 0.2327, 0.1151, 0.1236], ["O", "8f", 0.0374, 0.2271, 0.4652], ["O", "8f", 0.1027, 0.3753, 0.2601], ["O", "8f", 0.1248, 0.3934, 0.8235], ["O", "8f", 0.163, 0.1672, 0.8906], ["O", "8f", 0.1758, 0.0028, 0.1137], ["O", "8f", 0.2201, 0.1816, 0.3105]], "relaxed_in": "r²SCAN", "starting_structure": "a guess, made by putting other elements into another crystal's structure, and relaxing or resizing it with learned potentials"}, "values": {"static_permittivity": 6.46, "electronic_permittivity": 2.89, "ionic_permittivity": 3.57, "refractive_index": 1.7, "principal_refractive_indices": [1.664, 1.702, 1.73], "birefringence": 0.066, "reflectance_below_the_gap": 0.067, "electronic_polarisability_Å3_per_formula_unit": 20.0, "static_permittivity_tensor": [[6.16, 0, 0.27], [0, 7.07, 0], [0.27, 0, 6.14]], "electronic_permittivity_tensor": [[2.89, 0, 0.02], [0, 2.99, 0], [0.02, 0, 2.77]], "born_charges_e": [{"site": "Cu1", "mean": 0.94, "tensor": [[1.2, 0.04, 0.22], [0.17, 0.86, 0.03], [0.2, 0.02, 0.75]]}, {"site": "Cu2", "mean": 1.74, "tensor": [[2.02, 0, 0.32], [0, 2.24, 0], [0.31, 0, 0.97]]}, {"site": "Mg1", "mean": 2.31, "tensor": [[2.28, 0, -0.04], [0, 2.34, 0], [0.03, 0, 2.33]]}, {"site": "Mg2", "mean": 2.26, "tensor": [[2.22, -0.06, 0], [-0.02, 2.31, -0.06], [-0.01, 0.03, 2.25]]}, {"site": "P1", "mean": 3.48, "tensor": [[2.76, 0, -0.03], [0, 4.31, 0], [-0.17, 0, 3.37]]}, {"site": "P2", "mean": 3.64, "tensor": [[4.07, 0.43, 0.09], [-0.44, 3.48, 0.1], [0.28, 0.2, 3.37]]}, {"site": "O1", "mean": -1.75, "tensor": [[-1.31, 0, 0.07], [0, -1.88, 0.64], [0.09, 0.5, -2.05]]}, {"site": "O2", "mean": -1.52, "tensor": [[-1.61, -0.05, -0.1], [-0.11, -1.93, 0.07], [-0.09, 0.02, -1.01]]}, {"site": "O3", "mean": -1.76, "tensor": [[-2.76, 0.22, -0.4], [0.68, -1.42, 0.14], [-0.48, 0.08, -1.09]]}, {"site": "O4", "mean": -1.78, "tensor": [[-1.48, 0.09, -0.14], [0.15, -1.64, 0.49], [-0.11, 0.44, -2.22]]}, {"site": "O5", "mean": -1.57, "tensor": [[-1.65, -0.54, -0.14], [-0.34, -2.0, -0.03], [-0.18, -0.09, -1.08]]}, {"site": "O6", "mean": -1.76, "tensor": [[-1.61, 0.34, 0.39], [0.39, -1.8, -0.52], [0.32, -0.47, -1.88]]}], "infrared_active_frequencies_cm-1": [26, 78, 107, 111, 112, 145, 149, 150, 178, 180, 196, 199, 209, 228, 239, 242, 255, 255, 270, 277, 290, 294, 314, 314, 345, 349, 360, 371, 385, 388, 395, 416, 425, 427, 462, 470, 510, 516, 543, 544, 562, 571, 582, 617, 621, 631, 643, 677, 940, 950, 953, 963, 972, 995, 1024, 1026, 1070, 1074, 1102, 1110], "permittivity_that_each_adds": [0.03, 0.0, 0.0, 0.12, 0.02, 0.0, 0.02, 0.0, 0.01, 0.01, 0.0, 0.0, 0.04, 0.04, 0.15, 0.06, 0.04, 0.01, 0.04, 0.1, 0.02, 0.01, 0.28, 0.61, 0.33, 0.21, 0.01, 0.22, 0.06, 0.0, 0.05, 0.02, 0.04, 0.02, 0.0, 0.02, 0.01, 0.0, 0.03, 0.02, 0.02, 0.02, 0.11, 0.03, 0.0, 0.04, 0.04, 0.06, 0.08, 0.01, 0.01, 0.03, 0.13, 0.02, 0.14, 0.03, 0.14, 0.0, 0.01, 0.0], "other_optical_frequencies_cm-1": [101, 129, 142, 161, 162, 182, 195, 198, 206, 214, 228, 230, 242, 243, 259, 267, 271, 293, 294, 305, 318, 336, 342, 347, 356, 362, 374, 406, 409, 423, 425, 452, 457, 507, 511, 525, 550, 555, 568, 597, 610, 619, 623, 624, 691, 941, 947, 948, 963, 976, 1014, 1033, 1046, 1093, 1096, 1105, 1125], "highest_polar_longitudinal_frequency_cm-1": 1168}, "ground_state": {"method": "r²SCAN", "program": "dft", "energy_above_hull_meV_per_atom": 0, "magnetic_order": "antiferromagnetic", "kind_of_order_is_decided_in_this_method": false}, "notes_on_the_results": {"notes": ["Of the 3.57 that the ions add to the mean permittivity, 0.61 comes from the vibration at 314 cm⁻¹ (kinetic energy 47% Mg and 46% O) and 0.33 from that at 345 cm⁻¹ (37% O, 36% Cu and 18% Mg). The lowest vibration that adds 0.1 or more is at 111 cm⁻¹ (78% Cu and 14% O), and adds 0.12. The polar vibrations' mean frequency, weighted by what each adds and taken over inverse squares, is 298 cm⁻¹. That leaves out those under 111 cm⁻¹, which together add only 0.03.", "The lowest optical vibration's kinetic energy is 96% Cu, and the highest one's 59% O and 41% P.", "Where the gap without exact exchange is narrow or closed, as it is here, HSE06's electronic permittivity can be far off.", "The structure's symmetry forbids piezoelectricity.", "For comparison, the crystal was relaxed again and calculated wholly in PBEsol, with a U of 7 eV on Cu. Its volume there is 0.6% larger. Its gap on the k-mesh is then 1.70 eV. That gives a mean electronic permittivity of 3.24 and no firm static one, with the lowest vibration at 20i cm⁻¹. That relaxation, and any run in PBEsol with phonons or Berry phases, count in this record's times, but not in its values.", "The remaining notes are on the crystal's structure and ground state.", "Learned potentials relaxed some other structures of this formula and put them higher, and DFT didn't calculate them, so one may still be lower.", "The magnetic order is undecided, since the lowest states are too close to rank with confidence.", "Without a U, the gap in r²SCAN of a compound with moments on an open d shell can be several times too narrow."]}, "run_times": {"this_property": ["r²SCAN finite-difference Γ-point phonons with their ground state (40 atoms, 90 k-points, spin-polarised): 2.2 h on 16 vCPUs (Intel Xeon).", "r²SCAN single point with Berry-phase polarisation, 61 runs (40 atoms, 150 k-points, spin-polarised): 82 s to 5.3 min each on 16 vCPUs, summing to 3.2 h.", "HSE06 single point (40 atoms, 24 k-points, spin-polarised): 3.0 min on 16 vCPUs (Intel Xeon).", "HSE06 DFPT permittivity and Born charges with their ground state (40 atoms, 24 k-points, further k-points of its own for the field's response, spin-polarised): 18 min on 32 vCPUs (Intel Xeon).", "PBEsol+U single point, 2 runs (40 atoms, 24 k-points, spin-polarised): 73 to 80 s each on 4 vCPUs (Intel Xeon).", "PBEsol+U single point (40 atoms, 90 k-points, spin-polarised): 73 s on 16 vCPUs (Intel Xeon).", "PBEsol+U search for the lowest filling of the orbitals (40 atoms, 12 k-points, spin-polarised, light settings): 65 s on 4 vCPUs (Intel Xeon).", "PBEsol+U relaxation (40 atoms, 24 k-points, spin-polarised, 6 steps): 39 s on 16 vCPUs (Intel Xeon).", "PBEsol+U single point with band energies, 2 runs (40 atoms, 90 k-points, spin-polarised): 92 s (bands at 30 k-points) and 2.1 min (bands at 69 k-points) on 16 vCPUs (Intel Xeon).", "PBEsol+U DFPT Γ-point phonons, permittivity and Born charges with their ground state (40 atoms, 40 k-points, further k-points of its own for the field's response, spin-polarised): 14 min on 16 vCPUs (Intel Xeon).", "Together these used 102 vCPU-hours."]}}